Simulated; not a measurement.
{"formula": "Ba3Au4Sb4", "space_group": "Immm", "property": "Mössbauer parameters", "of": {"nucleus": "121Sb"}, "method": {"name": "r²SCAN+rVV10", "program": "dft", "known_error": "In our tests its isomer shifts missed 16 measured ones by 0.5 mm/s on average, and its quadrupole couplings missed 83 measured ones of various elements, three of them Sb's, by 10% in the median."}, "notes": ["The parameters are for atoms at rest. Velocities are for the γ ray of 37.13 keV. The coupling is eQVzz, for the ground level's tabulated quadrupole moment Q of −543 mb (Stone, IAEA, INDC(NDS)-0833, 2021). A site's number counts its element's sites in the structure's order.", "The isomer shift is against InSb, from the density at the nucleus by a straight line that is fitted to the measured shifts of 16 sites. In our tests that line put InSb itself at +0.47 mm/s, and not at zero. How well it ranks similar crystals hasn't been tested.", "Spin–orbit coupling is left out, which can move the gradients at and beside Au and Sb. In our tests it moved some heavy elements' by next to nothing, and Bi's in Bi₂Se₃ by over half."], "structure": {"cell": {"a": 4.758, "b": 4.777, "c": 28.05}, "sites": [["Ba", "2a", 0, 0, 0], ["Ba", "4j", 0.5, 0, 0.146], ["Au", "4i", 0, 0, 0.4515], ["Au", "4j", 0.5, 0, 0.3055], ["Sb", "4i", 0, 0, 0.2498], ["Sb", "4j", 0.5, 0, 0.4024]], "relaxed_in": "r²SCAN+rVV10", "starting_structure": "a calculated one from the Alexandria database"}, "values": {"sites": {"Sb1": {"isomer_shift_mm_per_s": -2.17, "quadrupole_coupling_mm_per_s": 10.43, "Vzz_1e21_V_per_m2": -23.8, "asymmetry": 0.08, "Vzz_axis": "along c"}, "Sb2": {"isomer_shift_mm_per_s": 0.96, "quadrupole_coupling_mm_per_s": 10.1, "Vzz_1e21_V_per_m2": -23.0, "asymmetry": 0.46, "Vzz_axis": "along b"}}, "mean_isomer_shift_mm_per_s": -0.6}, "ground_state": {"method": "r²SCAN+rVV10", "program": "dft", "energy_above_hull_meV_per_atom": 70, "magnetic_order": "none"}, "notes_on_the_results": {"notes": ["By Löwdin's projections, Sb1's valence shell holds 1.76 s and 3.46 p electrons, of which the p orbital along the axis of Vzz holds 1.32 electrons, and the two across it 1.07 each on average; Sb2's valence shell holds 1.59 s and 3.86 p electrons, of which the p orbital along the axis of Vzz holds 1.41 electrons, and the two across it 1.22 each on average. These counts move charge from anions to cations, so they compare only between sites with like neighbours, and to about 0.03 electron. In our tests such counts followed large changes of a gradient, but not always those of about 10%. In a few test crystals an s electron was worth about −19 mm/s of shift, and a p electron +1.", "The remaining notes are on the crystal's structure and ground state.", "Another structure of this formula, one from Alexandria in space group C2/m, lies 27 meV per atom below the crystal."]}, "run_times": {"this_property": ["r²SCAN+rVV10 single point with electric field gradients, 2 runs (11 atoms): 16 s (288 k-points) and 57 s (675 k-points) on 16 vCPUs (Intel Xeon).", "r²SCAN+rVV10 single point (11 atoms, 288 k-points): 31 s on 16 vCPUs (Intel Xeon).", "Together these used 28 vCPU-minutes."]}}